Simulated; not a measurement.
{"formula": "Au2InTe", "space_group": "P4/mmm", "property": "relaxed structure and formation energy", "method": {"name": "r²SCAN", "program": "our DFT code", "known_error": "On compounds other than oxides and halides in our tests, it missed measured formation enthalpies by 0.06 eV per atom and volumes by 1.6% on average. Its competing phases and elements may have used any of our builds. Put on one zero, their energies agreed within 0.13 meV per atom in nine of ten, but about one magnetic run in fifty ended in another state."}, "notes": ["A learned potential took the relaxation's first steps, and DFT finished it. No distortion of lower symmetry was looked for, except any that an order of spins or orbitals brings, so the crystal may be unstable against one.", "The values with spin–orbit coupling rest on a further run, with no atom moved. All the others leave it out. In our tests on six compounds, our DFT code and VASP differed by 0.01 eV per atom on average in the coupling's effect on the formation energy.", "The hull is built from a list of measured and predicted phases of these elements, in the same method. Most of those were relaxed by a learned potential and then loosely by DFT, which in a few left the potential's cell as it was.", "In our tests the cohesive energies of 22 transition metals missed by 0.4 eV per atom on average, and a compound carries its elements' errors in proportion.", "The states at the Fermi level are averaged over about 0.1 eV.", "A label such as Au1 counts that element's sites, in the structure's order.", "The formation energy is relative to fcc Au, tetragonal In and trigonal Te.", "Our list of phases has no other structure of this formula, so none was compared."], "structure": {"cell": {"a": 4.027, "c": 5.817}, "sites": [["Au", "1a", 0, 0, 0], ["Au", "1d", 0.5, 0.5, 0.5], ["In", "1b", 0, 0, 0.5], ["Te", "1c", 0.5, 0.5, 0]], "relaxed_in": "r²SCAN", "before_relaxation": {"source": "a calculated one from the Alexandria database", "space_group": "P2/m", "cell": {"a": 4.098, "b": 4.103, "c": 5.797, "beta": 94.95}, "sites": [["Au", "1a", 0, 0, 0], ["Au", "1h", 0.5, 0.5, 0.5], ["In", "1c", 0, 0, 0.5], ["Te", "1e", 0.5, 0.5, 0]]}}, "values": {"formation_energy_eV_per_atom": -0.111, "energy_above_hull_meV_per_atom": 129, "cohesive_energy_eV_per_atom": 2.99, "band_gap_eV": 0.0, "states_at_fermi_level_per_eV_per_atom": 0.37, "unenhanced_sommerfeld_coefficient_mJ_per_K2_per_mol_of_atoms": 0.87, "density_g_per_cm3": 11.2, "volume_Å3_per_atom": 23.58, "magnetic_order": "none", "formation_energy_with_spin_orbit_eV_per_atom": -0.098, "band_gap_with_spin_orbit_eV": 0.0, "states_at_fermi_level_with_spin_orbit_per_eV_per_atom": 0.38, "dimensions_of_bonding": 3, "is_polar": false, "nearest_neighbours_Å": {"Au–In": 2.85, "Au–Te": 2.85}, "neighbours": {"Au1": "4 Te at 2.85 Å and 2 In at 2.91 Å", "Au2": "4 In at 2.85 Å and 2 Te at 2.91 Å", "In": "6 Au (4 at 2.85 and 2 at 2.91 Å) [octahedron]", "Te": "6 Au (4 at 2.85 and 2 at 2.91 Å) [TeAu₆ octahedron]"}, "lowest_mixture_of_other_formulas": [{"formula": "InTe", "space_group": "P6_3/mmc", "share_of_atoms": 0.5, "formation_energy_eV_per_atom": -0.48, "structure_is_by_analogy": true}, {"formula": "Au", "share_of_atoms": 0.5}], "energy_above_that_mixture_meV_per_atom": 129}, "notes_on_the_results": {"notes": ["The crystal's relaxation began in space group P2/m with 4 atoms in the primitive cell, and ended within 0.03 Å of the higher symmetry of space group P4/mmm.", "Through its 4 Te, Au1 shares edges with 4 Au, and corners with 12 Au (Au–Te–Au 90 to 180°). Through its 2 Te, Au2 shares corners with 10 Au (Au–Te–Au 90 to 180°). That count leaves out In.", "No lower state came from starting with parallel spins."]}, "run_times": {"relaxation_and_ground_state": ["The learned potential PET-MAD, first guess at the structure, which DFT may not use (4 atoms): 9 s on 4 vCPUs (Intel Xeon).", "Our DFT code, r²SCAN single point, 4 runs (4 atoms): from 4 s (96 k-points, spin-polarised) to 18 s (350 k-points, spin-polarised, light settings) on 4 vCPUs, summing to 49 s.", "Our DFT code, r²SCAN relaxation, 2 runs (4 atoms): 31 s (400 k-points, 11 steps) and 49 s (392 k-points, 8 steps) on 4 vCPUs.", "Our DFT code, r²SCAN relaxation (4 atoms, 2,304 k-points, 7 steps): 69 s on 16 vCPUs (Intel Xeon).", "Our DFT code, r²SCAN single point with band energies (4 atoms, 490 k-points, bands at 603 k-points): 10 s on 16 vCPUs (Intel Xeon).", "Our DFT code, r²SCAN single point with density of states (4 atoms, 1,372 k-points): 7 s on 16 vCPUs (AMD EPYC).", "Our DFT code, r²SCAN+SOC single point with density of states (4 atoms, 1,372 k-points): 38 s on 16 vCPUs (Intel Xeon).", "Together these used 42 vCPU-minutes."]}}